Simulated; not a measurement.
{"material": "amorphous SiO₂/largely crystalline HfO₂ with an oxide layer of Bi, at 10.9×10¹⁴ cations/cm²", "family": "thinner and thicker dipole layers between amorphous silica and largely crystalline hafnia", "design": {"dopant": "Bi", "codopant": null, "share": 50, "cations": 12}, "added_cations_1e14_per_cm2": {"Bi": 10.88}, "method": "Learned potentials made this structure. NEP89 quenched the two films, and PET-MAD relaxed them, and then, with every mass set to 25 u, melted the middle of the stack at 5000 K, held it at 3200 K for 4.5 ps, cooled it to 1400 K in 9 ps and then to 100 K, and relaxed it. r²SCAN at 500 eV (PAW, Γ point, dipole correction) then relaxed it for up to 12 steps, towards 0.12 eV/Å. Atoms tagged 0 stayed where the potentials put them, and those tagged 2 moved as one body. The undoped stacks' and crystalline oxides' values were calculated beforehand in the DFT code, with the same PAW files. A threshold shift is the vacuum step of a blank, which is the same stack with a layer of HfO₂, less this stack's. The blank's layer has as many cations as this one. What HSE06 adds to the blank is taken from a blank with eight. No cell was tested for whether bonds still join the silica to the hafnia.", "check_against_measurements": "At this dose the method failed its check. With La, Al and Y, mean shifts from the blank were 0.37 V off, where predicting no shift gives 0.29, though the three came out in the measured order. From the stack with no layer, which wasn't the check's zero, they were 0.20 V off. The measured values were interpolated or scaled from other doses, and the other elements and quantities are unchecked at this one. No measured shift was compared for Bi.", "limits": "There is no silicon channel, gate metal or fixed charge, and the layer was put at the interface by hand. The potentials have no explicit long-range electrostatics. PET-MAD's energies favour large dipoles more than r²SCAN's do, so it probably exaggerates differences between layers. The slab's free faces can set its gap. The melt's height is fixed by an assumed volume for each oxide, which the added thickness mostly repeats.", "note": "This is one small glass. Its step scatters from glass to glass by 0.6 to 1.2 V, depending on the layer, so only the mean of many is a prediction. A state's shares are as the DFT code divides it among the atoms, and another division would give other shares.", "zero_of_the_shifts": "The blank only adds HfO₂ to HfO₂, which should shift nothing, yet its vacuum step lies 0.41 ± 0.05 V from that of the stack with no layer, for an unknown cause. So the zero of these shifts is unsure by about that much, and those from the blank were mostly more negative than the measured ones.", "threshold_shift_of_all_cells_V": {"mean": -0.987, "standard_error": 0.062, "cells": 127, "mean_from_the_stack_with_no_layer": -0.577}, "r2SCAN": {"vacuum_step_hafnia_less_silica_eV": -0.536, "slab_gap_eV": 3.11, "highest_filled_state_shares": {"O": 0.78, "Si": 0.0, "Hf": 0.03, "Bi": 0.19}, "lowest_empty_state_shares": {"O": 0.47, "Si": 0.0, "Hf": 0.04, "Bi": 0.49}, "threshold_shift_V": -0.922, "largest_force_left_eV_per_angstrom": 0.091, "dopants": {"Bi": {"effective_coordination_number": 3.79, "oxygen_bond_angstrom": 2.19, "share_of_its_oxygens_on_Si": 0.13, "share_of_its_oxygens_on_Hf": 0.63}}, "Si_O_Si_bridges": 46, "oxygens_on_one_Si": 4, "O_O_bonds": 0}, "structure_from_the_learned_potentials": {"cell_angstrom": [10.5, 10.5, 31.0], "elements": "O O O O O O O O O Si O O Si Si O Si Si Si O O O O O O O Si O O O O O Si O O O O O O O O O O Si Si Si O Si O O O Si O O O Si Si O O Si Si Si O Si O Si Si O O Si O Si Si O Hf O O O O O O O Hf Hf O O O Hf Hf O Hf O O O Hf Hf O Hf O O O Hf O O O O O O Hf O O O O Hf O O Hf O Hf Hf O O O O Hf O Hf O O O O O Hf O Hf Hf O Hf Hf O Hf O Hf O O O Bi O O O Bi O Bi O Bi O O Bi Bi O O O Bi Bi O O Bi Bi O Bi O O O Bi O", "tags": "100100010010101110101101110110001101111000110010000000101110111110110000222121121221112121122211111112121211212221111122122112111222221221222122111111111111111111111111111111", "positions_angstrom": [[2.443, 2.709, 9.963], [7.977, 2.748, 6.787], [0.426, 9.484, 7.369], [3.109, 9.416, 12.543], [2.584, 2.646, 5.659], [4.185, 0.449, 6.12], [9.515, 9.741, 5.182], [1.502, 5.8, 9.715], [2.039, 4.202, 7.685], [7.746, 1.691, 7.982], [0.371, 9.66, 12.18], [6.371, 1.012, 7.525], [2.625, 1.204, 9.409], [0.568, 9.525, 5.742], [4.656, 3.846, 10.461], [5.287, 5.026, 9.578], [1.534, 5.88, 11.317], [9.56, 9.828, 8.157], [6.372, 10.363, 10.375], [1.297, 8.131, 5.245], [8.601, 6.146, 10.031], [4.151, 0.69, 9.488], [8.597, 4.931, 5.545], [8.834, 8.261, 11.707], [7.56, 2.08, 9.558], [3.284, 3.355, 11.197], [0.085, 3.268, 6.157], [7.684, 6.251, 12.493], [5.791, 6.138, 10.643], [8.351, 9.051, 7.401], [9.152, 0.88, 7.987], [5.559, 10.349, 6.778], [3.739, 2.343, 12.324], [10.478, 6.115, 11.876], [2.138, 6.81, 7.421], [1.872, 0.32, 10.57], [9.812, 9.436, 9.68], [6.68, 2.149, 12.008], [2.266, 4.513, 11.842], [9.245, 4.48, 8.129], [2.243, 1.184, 7.811], [7.773, 6.522, 7.496], [8.937, 6.663, 11.516], [3.798, 8.106, 11.842], [9.147, 3.828, 6.621], [1.614, 5.299, 5.362], [6.467, 3.175, 13.303], [8.038, 7.598, 5.159], [1.598, 0.23, 5.409], [6.657, 4.666, 8.756], [1.607, 3.85, 6.167], [4.051, 5.562, 8.679], [10.165, 6.702, 6.525], [6.602, 9.758, 5.638], [7.247, 1.161, 10.867], [1.216, 6.734, 6.086], [1.702, 0.981, 13.393], [9.028, 6.448, 16.49], [5.04, 9.846, 9.565], [2.69, 1.112, 6.242], [6.06, 6.098, 12.242], [2.536, 7.083, 11.735], [9.551, 9.63, 11.254], [4.372, 8.629, 10.412], [1.834, 10.426, 12.184], [8.066, 5.465, 8.677], [5.751, 4.648, 12.914], [8.62, 0.456, 11.485], [8.619, 6.443, 6.123], [5.19, 9.317, 8.01], [2.451, 5.576, 8.433], [8.099, 9.102, 5.789], [5.564, 3.94, 24.023], [4.095, 7.44, 25.411], [2.799, 2.193, 25.786], [1.501, 7.391, 20.128], [5.241, 9.19, 25.836], [6.946, 5.623, 22.026], [1.742, 4.236, 20.212], [8.094, 3.941, 23.833], [4.848, 9.276, 17.621], [6.681, 5.69, 24.314], [1.43, 2.193, 24.311], [1.693, 2.25, 22.084], [4.179, 2.141, 21.869], [2.298, 2.05, 17.998], [1.432, 9.192, 24.308], [0.358, 5.731, 20.687], [10.492, 2.19, 25.837], [3.842, 0.735, 17.893], [4.195, 5.852, 21.557], [2.8, 9.194, 25.783], [2.798, 5.696, 25.784], [4.094, 0.44, 25.413], [8.272, 3.906, 21.67], [4.245, 9.236, 22.085], [3.115, 3.958, 21.714], [8.716, 3.54, 17.26], [1.248, 0.244, 20.38], [0.063, 8.896, 16.369], [5.536, 9.255, 20.601], [2.845, 7.442, 23.826], [4.38, 3.862, 20.061], [5.239, 5.689, 25.836], [0.542, 3.554, 14.925], [8.049, 5.693, 25.79], [6.941, 2.177, 22.195], [5.562, 2.151, 20.369], [0.314, 3.942, 24.024], [9.36, 1.17, 15.283], [0.316, 7.442, 24.023], [10.493, 9.192, 25.836], [9.345, 7.441, 25.416], [6.941, 9.164, 22.211], [9.334, 2.017, 21.373], [5.723, 5.539, 20.148], [1.732, 9.152, 22.254], [9.034, 5.261, 18.118], [4.093, 3.939, 25.414], [8.095, 0.441, 23.831], [1.723, 5.764, 22.232], [8.051, 2.193, 25.791], [8.096, 7.44, 23.832], [2.823, 0.416, 21.716], [4.6, 5.93, 18.319], [6.682, 2.192, 24.316], [0.723, 5.171, 17.697], [9.35, 6.901, 19.798], [6.87, 3.787, 20.229], [2.844, 0.442, 23.827], [5.566, 0.442, 24.024], [9.347, 0.44, 25.415], [0.316, 0.441, 24.02], [1.43, 5.693, 24.31], [2.947, 7.559, 21.704], [5.241, 2.19, 25.841], [6.682, 9.191, 24.313], [8.171, 0.413, 21.757], [5.568, 7.44, 24.023], [9.344, 3.941, 25.417], [8.05, 9.194, 25.789], [8.184, 7.377, 21.586], [2.842, 3.942, 23.829], [10.492, 5.692, 25.838], [2.972, 4.805, 15.933], [8.908, 8.184, 15.356], [5.545, 2.504, 14.44], [7.089, 5.65, 18.396], [5.027, 7.345, 12.69], [0.84, 0.356, 16.441], [9.273, 9.242, 21.223], [0.449, 2.187, 19.893], [2.169, 9.8, 17.983], [2.798, 4.181, 18.118], [9.892, 0.827, 18.063], [9.536, 4.28, 19.974], [9.801, 2.449, 13.671], [5.578, 9.244, 15.603], [3.84, 0.695, 15.873], [6.824, 0.393, 20.242], [3.968, 8.066, 19.91], [0.136, 9.068, 19.489], [3.369, 2.349, 14.449], [5.331, 1.982, 18.313], [7.941, 3.476, 13.908], [5.87, 5.352, 16.681], [8.115, 1.559, 17.015], [5.883, 7.176, 15.762], [1.015, 5.46, 15.565], [4.167, 0.361, 20.029], [6.577, 7.502, 20.308], [9.453, 5.719, 22.106], [3.227, 7.857, 18.001], [7.544, 9.53, 16.298]]}, "structure_after_r2SCAN": {"cell_angstrom": [10.5, 10.5, 31.0], "elements": "O O O O O O O O O Si O O Si Si O Si Si Si O O O O O O O Si O O O O O Si O O O O O O O O O O Si Si Si O Si O O O Si O O O Si Si O O Si Si Si O Si O Si Si O O Si O Si Si O Hf O O O O O O O Hf Hf O O O Hf Hf O Hf O O O Hf Hf O Hf O O O Hf O O O O O O Hf O O O O Hf O O Hf O Hf Hf O O O O Hf O Hf O O O O O Hf O Hf Hf O Hf Hf O Hf O Hf O O O Bi O O O Bi O Bi O Bi O O Bi Bi O O O Bi Bi O O Bi Bi O Bi O O O Bi O", "tags": "100100010010101110101101110110001101111000110010000000101110111110110000222121121221112121122211111112121211212221111122122112111222221221222122111111111111111111111111111111", "positions_angstrom": [[2.409, 2.676, 9.969], [7.977, 2.748, 6.787], [0.426, 9.484, 7.369], [3.08, 9.392, 12.509], [2.584, 2.646, 5.659], [4.185, 0.449, 6.12], [9.515, 9.741, 5.182], [1.491, 5.774, 9.707], [2.039, 4.202, 7.685], [7.746, 1.691, 7.982], [0.361, 9.583, 12.137], [6.371, 1.012, 7.525], [2.615, 1.18, 9.403], [0.568, 9.525, 5.742], [4.64, 3.813, 10.423], [5.281, 5.009, 9.573], [1.53, 5.844, 11.31], [9.56, 9.828, 8.157], [6.371, 10.334, 10.356], [1.297, 8.131, 5.245], [8.608, 6.13, 10.026], [4.147, 0.684, 9.493], [8.597, 4.931, 5.545], [8.796, 8.228, 11.685], [7.56, 2.068, 9.557], [3.282, 3.319, 11.183], [0.085, 3.268, 6.157], [7.669, 6.217, 12.477], [5.777, 6.116, 10.641], [8.351, 9.051, 7.401], [9.152, 0.88, 7.987], [5.559, 10.349, 6.778], [3.761, 2.278, 12.271], [10.473, 6.085, 11.872], [2.138, 6.81, 7.421], [1.842, 0.256, 10.507], [9.793, 9.397, 9.665], [6.659, 2.106, 11.988], [2.272, 4.484, 11.829], [9.245, 4.48, 8.129], [2.243, 1.184, 7.811], [7.773, 6.522, 7.496], [8.929, 6.631, 11.516], [3.775, 8.087, 11.812], [9.147, 3.828, 6.621], [1.614, 5.299, 5.362], [6.47, 3.163, 13.263], [8.038, 7.598, 5.159], [1.598, 0.23, 5.409], [6.657, 4.666, 8.756], [1.607, 3.85, 6.167], [4.051, 5.562, 8.679], [10.165, 6.702, 6.525], [6.602, 9.758, 5.638], [7.239, 1.132, 10.854], [1.216, 6.734, 6.086], [1.641, 0.986, 13.27], [9.075, 6.286, 16.164], [5.027, 9.835, 9.562], [2.69, 1.112, 6.242], [6.041, 6.082, 12.24], [2.528, 7.051, 11.705], [9.53, 9.588, 11.236], [4.352, 8.612, 10.386], [1.802, 10.384, 12.123], [8.066, 5.465, 8.677], [5.721, 4.627, 12.881], [8.608, 0.417, 11.466], [8.619, 6.443, 6.123], [5.19, 9.317, 8.01], [2.451, 5.576, 8.433], [8.099, 9.102, 5.789], [5.507, 3.796, 23.658], [4.038, 7.296, 25.046], [2.742, 2.049, 25.42], [1.45, 7.249, 19.751], [5.184, 9.046, 25.471], [6.899, 5.48, 21.652], [1.702, 4.096, 19.866], [8.037, 3.798, 23.468], [4.83, 9.115, 17.32], [6.624, 5.546, 23.949], [1.373, 2.049, 23.946], [1.625, 2.107, 21.706], [4.12, 1.996, 21.521], [2.272, 1.889, 17.557], [1.374, 9.048, 23.943], [0.31, 5.594, 20.32], [10.435, 2.046, 25.472], [3.808, 0.571, 17.567], [4.14, 5.716, 21.203], [2.743, 9.051, 25.418], [2.741, 5.552, 25.419], [4.037, 0.296, 25.048], [8.22, 3.766, 21.315], [4.198, 9.094, 21.719], [3.067, 3.825, 21.368], [8.688, 3.375, 16.96], [1.221, 0.094, 20.01], [0.054, 8.746, 16.004], [5.485, 9.107, 20.225], [2.787, 7.298, 23.461], [4.337, 3.723, 19.729], [5.182, 5.545, 25.471], [0.55, 3.499, 14.752], [7.992, 5.549, 25.425], [6.882, 2.026, 21.827], [5.513, 2.012, 20.027], [0.257, 3.799, 23.659], [9.317, 1.075, 14.966], [0.258, 7.298, 23.658], [10.436, 9.048, 25.471], [9.288, 7.298, 25.051], [6.887, 9.025, 21.839], [9.273, 1.863, 21.01], [5.678, 5.397, 19.802], [1.671, 9.003, 21.882], [8.96, 5.112, 17.797], [4.036, 3.795, 25.049], [8.038, 0.298, 23.466], [1.664, 5.628, 21.867], [7.994, 2.05, 25.426], [8.039, 7.297, 23.467], [2.779, 0.265, 21.358], [4.514, 5.79, 18.006], [6.625, 2.048, 23.951], [0.69, 5.068, 17.434], [9.279, 6.748, 19.438], [6.829, 3.642, 19.872], [2.787, 0.298, 23.462], [5.509, 0.298, 23.659], [9.29, 0.296, 25.05], [0.259, 0.298, 23.655], [1.373, 5.549, 23.945], [2.891, 7.418, 21.344], [5.184, 2.047, 25.476], [6.625, 9.047, 23.948], [8.102, 0.259, 21.395], [5.511, 7.297, 23.658], [9.287, 3.797, 25.052], [7.993, 9.05, 25.424], [8.135, 7.242, 21.221], [2.785, 3.798, 23.464], [10.435, 5.548, 25.473], [2.991, 4.843, 15.692], [8.875, 8.028, 15.054], [5.562, 2.514, 14.417], [7.011, 5.486, 18.018], [5.006, 7.34, 12.656], [0.804, 0.224, 16.111], [9.224, 9.109, 20.844], [0.39, 2.044, 19.568], [2.134, 9.649, 17.635], [2.752, 4.023, 17.81], [9.846, 0.657, 17.73], [9.495, 4.129, 19.639], [9.797, 2.466, 13.47], [5.584, 9.058, 15.315], [3.875, 0.498, 15.541], [6.773, 0.247, 19.864], [3.904, 7.924, 19.553], [0.1, 8.94, 19.118], [3.378, 2.275, 14.38], [5.248, 1.872, 17.967], [7.953, 3.5, 13.805], [5.732, 5.155, 16.34], [8.07, 1.412, 16.704], [5.894, 6.985, 15.436], [0.99, 5.434, 15.327], [4.118, 0.224, 19.68], [6.525, 7.358, 19.945], [9.409, 5.585, 21.75], [3.172, 7.697, 17.646], [7.538, 9.345, 16.048]]}, "run_times": ["melt and quench of 2 cells with the learned potential PET-MAD, 64 runs (174 atoms): 2,103 to 5,799 s each on 4 vCPUs (AMD EPYC, Intel Xeon).", "r²SCAN relaxation, 127 runs (174 atoms): 125 to 728 s each on 16 vCPUs (AMD EPYC, Intel Xeon).", "HSE06 single point, 4 runs (174 atoms): 515 to 901 s each on 16 vCPUs (AMD EPYC)."]}